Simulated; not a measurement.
{"formula": "InPS4", "space_group": "P-42c", "property": "band gap", "method": {"name": "HSE06, without phonons or spin–orbit coupling, but for the values that name the coupling", "program": "dft", "known_error": "In our tests on 150 semiconductors to which it gave 1 to 4 eV, HSE06 missed the measured gap by 0.3 eV on average, and was up to about 1 eV too narrow in ionic ones."}, "caution": "The crystal's structure or ground state is in some doubt; see the notes after the results.", "structure": {"cell": {"a": 6.144, "c": 8.262}, "sites": [["In", "2a", 0, 0, 0.25], ["P", "2b", 0.5, 0, 0.25], ["S", "8n", 0.1942, 0.2989, 0.6104]], "relaxed_in": "r²SCAN+rVV10", "starting_structure": "a guess, made by putting other elements into another crystal's structure, and relaxing or resizing it with learned potentials"}, "values": {"band_gap_eV": 3.26, "gap_type": "indirect", "valence_top_at": "M", "conduction_bottom_at": "Γ", "least_direct_gap_eV": 3.4, "least_direct_gap_at": "M", "band_gap_with_spin_orbit_eV": 3.26}, "measured": ["Measured on InPS4 (I-4): band gap 3.44 eV."], "ground_state": {"method": "r²SCAN+rVV10", "program": "dft", "energy_above_hull_meV_per_atom": 59, "band_gap_eV": 2.47, "magnetic_order": "none"}, "notes_on_the_results": {"notes": ["Spin–orbit coupling doesn't change the gap in r²SCAN on this structure, and so is taken not to change HSE06's.", "The remaining notes are on the crystal's structure and ground state.", "Another structure of this formula, a measured one (COD 2106498) in space group I-4, lies 58 meV per atom below the crystal."]}, "run_times": {"this_property": ["HSE06 single point with band energies (12 atoms, 32 k-points, bands at 1 k-point): 11 s on 16 vCPUs (AMD EPYC).", "r²SCAN single point, 2 runs (12 atoms): 14 s (36 k-points) and 25 s (150 k-points) on 4 vCPUs (Intel Xeon).", "r²SCAN single point with band energies (12 atoms, 36 k-points, bands at 65 k-points): 7 s on 16 vCPUs (Intel Xeon).", "r²SCAN single point with band energies, 2 runs (12 atoms, 36 k-points, bands at 23 k-points): 23 to 24 s each on 4 vCPUs (Intel Xeon).", "r²SCAN+SOC single point with band energies (12 atoms, 36 k-points, with a search for the band edges over many further k-points): 20 s on 16 vCPUs (Intel Xeon).", "Together these used 16 vCPU-minutes.", "Of these, the runs added for a study of the band edges with spin–orbit coupling (methods run: r²SCAN, r²SCAN+SOC) used 13 vCPU-minutes.", "A calculation may also rest on runs that weren't added for it."]}}